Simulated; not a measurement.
{"formula": "Ba2MgPt2Sn3", "space_group": "Cm", "property": "relaxed structure and formation energy", "method": {"name": "r²SCAN", "program": "our DFT code", "known_error": "On alloys and other crystals with few anions or none in our tests, it missed measured formation enthalpies by 0.05 eV per atom and volumes by 1.5% on average. Its competing phases and elements may have used any of our builds. Put on one zero, their energies agreed within 0.13 meV per atom in nine of ten, but about one magnetic run in fifty ended in another state."}, "notes": ["A learned potential took the relaxation's first steps, and DFT finished it. No distortion of lower symmetry was looked for, except any that an order of spins or orbitals brings, so the crystal may be unstable against one.", "The values with spin–orbit coupling rest on a further run, with no atom moved. All the others leave it out. In our tests on six compounds, our DFT code and VASP differed by 0.01 eV per atom on average in the coupling's effect on the formation energy.", "The hull is built from a list of measured and predicted phases of these elements, in the same method. Most of those were relaxed by a learned potential and then loosely by DFT, which in a few left the potential's cell as it was.", "In our tests the cohesive energies of 22 transition metals missed by 0.4 eV per atom on average, and a compound carries its elements' errors in proportion.", "The states at the Fermi level are averaged over about 0.1 eV.", "A label such as Ba1 counts that element's sites, in the structure's order.", "The formation energy is relative to bcc Ba, hcp Mg, fcc Pt and grey Sn.", "Our list of phases has no other structure of this formula, so none was compared.", "r²SCAN puts grey tin, the reference for Sn, about 0.1 eV per atom too far below white tin, the metal (against the real difference in Mehl et al., arXiv:2010.07168). So a metal's formation energy can be about 0.1 eV too high for each Sn atom, as our fit to measured intermetallics also finds, with a wide scatter. That changes its energy above the hull only where elemental Sn is a competing phase."], "values": {"formation_energy_eV_per_atom": -0.806, "energy_above_hull_meV_per_atom": 44, "cohesive_energy_eV_per_atom": 4.17, "band_gap_eV": 0.0, "states_at_fermi_level_per_eV_per_atom": 0.39, "unenhanced_sommerfeld_coefficient_mJ_per_K2_per_mol_of_atoms": 0.91, "density_g_per_cm3": 8.0, "volume_Å3_per_atom": 27.13, "magnetic_order": "none", "formation_energy_with_spin_orbit_eV_per_atom": -0.79, "band_gap_with_spin_orbit_eV": 0.0, "states_at_fermi_level_with_spin_orbit_per_eV_per_atom": 0.4, "dimensions_of_bonding": 3, "is_polar": true, "nearest_neighbours_Å": {"Mg–Pt": 2.69, "Pt–Sn": 2.76, "Ba–Pt": 3.41}, "neighbours": {"Ba1": "3 Pt (1 at 3.47 and 2 at 3.60 Å), 8 Sn at 3.55 to 3.86 Å, 2 Mg at 3.67 Å and 2 Ba at 4.07 and 4.11 Å", "Ba2": "3 Pt (1 at 3.41 and 2 at 3.64 Å), 7 Sn at 3.52 to 3.88 Å, 3 Mg (1 at 3.61 and 2 at 4.03 Å) and 2 Ba at 4.07 and 4.11 Å", "Mg": "3 Pt (1 at 2.69 and 2 at 2.72 Å), 3 Sn (1 at 2.96 and 2 at 3.03 Å) and 5 Ba (1 at 3.61, 2 at 3.67 and 2 at 4.03 Å)", "Pt1": "1 Mg at 2.69 Å, 5 Sn (3 at 2.77 and 2 at 2.82 Å) and 3 Ba (1 at 3.47 and 2 at 3.60 Å)", "Pt2": "2 Mg at 2.72 Å, 4 Sn (3 at 2.76 and 1 at 2.77 Å) and 3 Ba (1 at 3.41 and 2 at 3.64 Å)", "Sn1": "3 Pt (2 at 2.76 and 1 at 2.77 Å), 1 Mg at 2.96 Å, 2 Sn at 3.26 Å and 5 Ba (2 at 3.55, 2 at 3.77 and 1 at 3.88 Å)", "Sn2": "3 Pt (1 at 2.76 and 2 at 2.77 Å), 3 Sn (1 at 3.03 and 2 at 3.26 Å) and 5 Ba (2 at 3.52, 2 at 3.84 and 1 at 3.86 Å)", "Sn3": "3 Pt (1 at 2.77 and 2 at 2.82 Å), 1 Sn at 3.03 Å, 2 Mg at 3.03 Å and 5 Ba (2 at 3.56, 1 at 3.84 and 2 at 3.85 Å)"}, "lowest_mixture_of_other_formulas": [{"formula": "BaSn2", "space_group": "P-3m1", "share_of_atoms": 0.375, "formation_energy_eV_per_atom": -0.696, "structure_is_from": "the Materials Project"}, {"formula": "BaPtSn", "space_group": "P2_13", "share_of_atoms": 0.375, "formation_energy_eV_per_atom": -0.963, "structure_is_by_analogy": true}, {"formula": "MgPt", "space_group": "P4/mmm", "share_of_atoms": 0.25, "formation_energy_eV_per_atom": -0.912, "structure_is_by_analogy": true}], "energy_above_that_mixture_meV_per_atom": 44}, "structure": {"cell": {"a": 12.565, "b": 4.465, "c": 7.736, "beta": 90.05}, "sites": [["Ba", "2a", 0, 0, 0], ["Ba", "2a", 0.1053, 0, 0.5029], ["Mg", "2a", 0.3665, 0, 0.3083], ["Pt", "2a", 0.2757, 0, 0.9926], ["Pt", "2a", 0.834, 0, 0.5011], ["Sn", "2a", 0.3922, 0, 0.689], ["Sn", "2a", 0.7174, 0, 0.8039], ["Sn", "2a", 0.7187, 0, 0.1952]], "relaxed_in": "r²SCAN", "before_relaxation": {"source": "a calculated one from the Open Quantum Materials Database", "space_group": "Cm", "cell": {"a": 12.244, "b": 4.515, "c": 7.787, "beta": 90.55}, "sites": [["Ba", "2a", 0, 0, 0], ["Ba", "2a", 0.1095, 0, 0.4963], ["Mg", "2a", 0.3739, 0, 0.3059], ["Pt", "2a", 0.2764, 0, 0.9906], ["Pt", "2a", 0.8385, 0, 0.4987], ["Sn", "2a", 0.3984, 0, 0.6889], ["Sn", "2a", 0.7144, 0, 0.7995], ["Sn", "2a", 0.7184, 0, 0.1924]]}}, "notes_on_the_results": {"notes": ["No moments survive from a start with parallel spins."]}, "run_times": {"relaxation_and_ground_state": ["The learned potential PET-MAD, first guess at the structure, which DFT may not use (8 atoms): 18 s on 4 vCPUs (AMD EPYC).", "Our DFT code, r²SCAN single point, 3 runs (8 atoms): from 19 s (144 k-points, light settings) to 49 s (50 k-points, spin-polarised) on 4 vCPUs, summing to 96 s.", "Our DFT code, r²SCAN single point (8 atoms, 384 k-points): 16 s on 16 vCPUs (AMD EPYC).", "Our DFT code, r²SCAN relaxation (8 atoms, 200 k-points, 5 steps): 16 s on 16 vCPUs (AMD EPYC).", "Our DFT code, r²SCAN single point with band energies (8 atoms, 225 k-points, bands at 264 k-points): 19 s on 16 vCPUs (AMD EPYC).", "Our DFT code, r²SCAN single point with density of states (8 atoms, 96 k-points, 768-point k-mesh for the density of states): 19 s on 16 vCPUs (AMD EPYC).", "Our DFT code, r²SCAN+SOC single point with density of states (8 atoms, 96 k-points, 768-point k-mesh for the density of states): 57 s on 16 vCPUs (AMD EPYC).", "Together these used 41 vCPU-minutes."]}}